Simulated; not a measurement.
{"material": "amorphous B₂Ti₂O₇ on 4H-SiC", "family": "amorphous insulators on GaN and silicon carbide", "design": {"channel": "4H-SiC", "host": "B", "guest": "Ti", "share": 0.5, "nitrogen": 0}, "what": "one cell of amorphous B₂Ti₂O₇", "formula": "Ti20B20O70", "method": "Quenched from the melt with the learned potential PET-MAD, which also gave the vibrations, and relaxed with its cell in r²SCAN (our DFT code). The gap with vibrations is from one snapshot, so its difference from the gap at rest is noisy. A gap is at Γ. It passes over one filled level for every 20 anions, and up to as many empty ones that are spread over fewer than ten atoms. The optical permittivity is from r²SCAN in VASP.", "check_against_measurements": {"summary": "Barriers for holes were compared with 18 photoemission values from three groups, mostly of simple oxides on GaN. A change of insulator within one group's values was 0.63 eV off, against 1.03 eV for predicting no change, but among the metal oxides alone it was hardly better than predicting no change. Barriers for electrons failed the same check (1.6 eV off, no better than no change), and oxynitrides, the interface's own dipole and the other properties are unchecked.", "properties": {"barrier for holes": {"bar": "missed, with an error in a change of 0.63 eV, where 0.5 was allowed and predicting no change gives 1.03", "least_change_taken_as_resolved": "0.65 eV"}}, "failed": {"barrier for electrons": "an error in a change of 1.63 eV, against a bar of 0.50 and 1.60 for predicting no change"}}, "known_limit": "Against 12 measured cases on GaN and SiC, ten of this method's conduction edges were within about 0.8 eV, as often high as low. MgO's was about 3 eV too low, and that of an oxide of Al and Ti 1.5 eV too high. So a change in the barrier for electrons between insulators was no better than predicting none.", "caveats": ["By our own rule, a cell is partly crystallised if its cations' strongest Bragg peak is over half a perfect crystal's. Glassy ones have 0.15 to 0.4 of it, and some lie between.", "The hybrid's gaps of these glasses can miss those of real films by about 2 eV either way. Silica's is 9.9 eV against a measured 8.9 (Afanas'ev and Stesmans, 2000), and MgO's barriers on GaN are 2.3 eV for holes and 0.1 for electrons, against a measured 1.2 and 2.8 (Supardan and colleagues, 2019)."], "quench_ps": 14.1, "partly_crystallised": false, "density_g_cm3": 2.419, "optical_permittivity_zz": 3.236, "gap_ev": {"r2scan": 3.754, "hse06": 5.032, "dielectric_dependent_pbe0": 6.41, "dielectric_dependent_pbe0_with_vibrations": 6.036}, "cations": {"B": {"anions_around": 3.0, "median_bond_angstrom": 1.368}, "Ti": {"anions_around": 4.7, "median_bond_angstrom": 1.84}}, "largest_force_left_ev_angstrom": 0.043, "structure_from_learned_potential": {"lattice_angstrom": [[11.688, 0.0, 0.0], [0.0, 11.688, 0.0], [0.0, 0.0, 11.688]], "sites_fractional": [["Ti", 0.7469, 0.9141, 0.8965], ["O", 0.3226, 0.3613, 0.8596], ["O", 0.4717, 0.9937, 0.4746], ["Ti", 0.6768, 0.7454, 0.4651], ["B", 0.5495, 0.0048, 0.5577], ["Ti", 0.46, 0.3138, 0.8059], ["O", 0.5459, 0.4106, 0.0446], ["B", 0.7784, 0.9277, 0.1465], ["B", 0.4486, 0.6022, 0.7608], ["O", 0.0787, 0.7699, 0.9345], ["B", 0.0603, 0.9013, 0.6471], ["O", 0.2978, 0.0161, 0.2295], ["O", 0.7348, 0.5359, 0.4945], ["B", 0.1318, 0.0451, 0.5242], ["B", 0.3894, 0.053, 0.1693], ["B", 0.6584, 0.4465, 0.4993], ["O", 0.3609, 0.6323, 0.4746], ["O", 0.8637, 0.6688, 0.4233], ["B", 0.3973, 0.1205, 0.9501], ["O", 0.5913, 0.396, 0.8145], ["O", 0.8195, 0.95, 0.0388], ["O", 0.6984, 0.5582, 0.7533], ["O", 0.768, 0.3497, 0.1442], ["Ti", 0.1187, 0.2807, 0.2108], ["O", 0.1679, 0.9461, 0.8853], ["O", 0.312, 0.0878, 0.8761], ["B", 0.7417, 0.1606, 0.831], ["O", 0.5397, 0.9519, 0.6615], ["O", 0.8796, 0.0963, 0.4293], ["O", 0.657, 0.1373, 0.3135], ["O", 0.5949, 0.1917, 0.1294], ["O", 0.7016, 0.8451, 0.166], ["O", 0.5976, 0.8677, 0.8853], ["O", 0.1994, 0.3053, 0.3412], ["Ti", 0.8698, 0.4583, 0.1804], ["Ti", 0.9633, 0.0578, 0.127], ["O", 0.3545, 0.8972, 0.8242], ["O", 0.9292, 0.476, 0.0179], ["O", 0.0081, 0.3812, 0.2048], ["O", 0.4637, 0.7091, 0.7162], ["B", 0.9872, 0.1247, 0.3917], ["O", 0.6524, 0.6647, 0.3294], ["O", 0.4641, 0.5861, 0.8745], ["O", 0.7511, 0.4494, 0.9188], ["Ti", 0.8061, 0.6762, 0.7294], ["Ti", 0.9844, 0.702, 0.5234], ["O", 0.7174, 0.8875, 0.4179], ["O", 0.0294, 0.6598, 0.1168], ["Ti", 0.4036, 0.4918, 0.5359], ["O", 0.2185, 0.3413, 0.1003], ["B", 0.2774, 0.9764, 0.8616], ["O", 0.4822, 0.0691, 0.2434], ["O", 0.0974, 0.1612, 0.094], ["B", 0.8526, 0.5059, 0.9359], ["O", 0.0429, 0.9329, 0.1182], ["O", 0.7915, 0.5967, 0.143], ["Ti", 0.3472, 0.03, 0.3857], ["O", 0.7264, 0.2121, 0.9329], ["O", 0.6449, 0.0784, 0.5397], ["O", 0.691, 0.3373, 0.5213], ["O", 0.121, 0.6478, 0.478], ["O", 0.2203, 0.996, 0.4679], ["O", 0.0044, 0.8529, 0.5558], ["B", 0.2831, 0.629, 0.1477], ["O", 0.7308, 0.7447, 0.6141], ["O", 0.477, 0.1976, 0.9125], ["O", 0.735, 0.2215, 0.73], ["O", 0.3984, 0.0711, 0.0557], ["O", 0.3317, 0.5472, 0.0802], ["B", 0.4165, 0.7376, 0.4537], ["Ti", 0.7488, 0.0342, 0.3822], ["Ti", 0.6777, 0.6892, 0.1823], ["Ti", 0.6608, 0.3021, 0.0428], ["O", 0.8513, 0.4817, 0.3366], ["O", 0.8892, 0.5981, 0.8733], ["B", 0.8186, 0.5586, 0.4134], ["Ti", 0.493, 0.8528, 0.7711], ["O", 0.7588, 0.0453, 0.8201], ["B", 0.5795, 0.1352, 0.2277], ["O", 0.3208, 0.3727, 0.4874], ["B", 0.0474, 0.1883, 0.9878], ["O", 0.1394, 0.5235, 0.9256], ["O", 0.0704, 0.1308, 0.4746], ["O", 0.8255, 0.9995, 0.2285], ["B", 0.2877, 0.2859, 0.4134], ["Ti", 0.2212, 0.7036, 0.3706], ["O", 0.9499, 0.1251, 0.9789], ["B", 0.1059, 0.8507, 0.8549], ["O", 0.2593, 0.6021, 0.2593], ["O", 0.5235, 0.7577, 0.4897], ["O", 0.3459, 0.8099, 0.3945], ["O", 0.1232, 0.7933, 0.2915], ["O", 0.0096, 0.1447, 0.2781], ["O", 0.0902, 0.2698, 0.9177], ["O", 0.5509, 0.655, 0.0992], ["Ti", 0.1127, 0.7902, 0.1359], ["O", 0.2572, 0.736, 0.105], ["O", 0.4947, 0.2473, 0.6652], ["O", 0.8199, 0.8049, 0.8216], ["Ti", 0.1989, 0.379, 0.9544], ["Ti", 0.0284, 0.6163, 0.9669], ["B", 0.6799, 0.4704, 0.8244], ["O", 0.5458, 0.4725, 0.4858], ["O", 0.1079, 0.0068, 0.6341], ["O", 0.9358, 0.6339, 0.6508], ["Ti", 0.6384, 0.2228, 0.6118], ["O", 0.4164, 0.5104, 0.6919], ["O", 0.3448, 0.1838, 0.4133], ["O", 0.0666, 0.838, 0.7456], ["Ti", 0.4759, 0.5462, 0.0239]]}, "structure_after_r2scan": {"lattice_angstrom": [[11.722, -0.069, 0.231], [-0.069, 11.412, -0.37], [0.231, -0.37, 11.788]], "sites_fractional": [["Ti", 0.7495, 0.9155, 0.9078], ["O", 0.3415, 0.3495, 0.8605], ["O", 0.4675, 0.0131, 0.5004], ["Ti", 0.6791, 0.7482, 0.4724], ["B", 0.554, 0.0217, 0.5711], ["Ti", 0.4788, 0.2842, 0.844], ["O", 0.5405, 0.3762, 0.9936], ["B", 0.7824, 0.9311, 0.1559], ["B", 0.4628, 0.6133, 0.7616], ["O", 0.0755, 0.7554, 0.8808], ["B", 0.015, 0.9177, 0.6331], ["O", 0.293, 0.9978, 0.2613], ["O", 0.7178, 0.5377, 0.484], ["B", 0.1146, 0.0568, 0.5281], ["B", 0.3822, 0.034, 0.1966], ["B", 0.6479, 0.4428, 0.5052], ["O", 0.3647, 0.639, 0.4674], ["O", 0.8586, 0.658, 0.4116], ["B", 0.3785, 0.0975, 0.9841], ["O", 0.6134, 0.3706, 0.7727], ["O", 0.8216, 0.9585, 0.0488], ["O", 0.7138, 0.5436, 0.7332], ["O", 0.7634, 0.3493, 0.1198], ["Ti", 0.1238, 0.2945, 0.2025], ["O", 0.1524, 0.9439, 0.8441], ["O", 0.2792, 0.0805, 0.9258], ["B", 0.763, 0.1386, 0.8235], ["O", 0.5558, 0.9618, 0.6679], ["O", 0.8814, 0.1136, 0.4362], ["O", 0.6571, 0.1287, 0.3174], ["O", 0.5846, 0.1873, 0.1465], ["O", 0.7018, 0.8478, 0.1689], ["O", 0.5953, 0.9072, 0.8997], ["O", 0.2065, 0.3103, 0.329], ["Ti", 0.8697, 0.4571, 0.168], ["Ti", 0.962, 0.0641, 0.1336], ["O", 0.3536, 0.9132, 0.8238], ["O", 0.9262, 0.4807, 0.005], ["O", 0.0122, 0.3956, 0.1922], ["O", 0.491, 0.7246, 0.7374], ["B", 0.9864, 0.1372, 0.3876], ["O", 0.6463, 0.6719, 0.3295], ["O", 0.4947, 0.5736, 0.8624], ["O", 0.7583, 0.4391, 0.8957], ["Ti", 0.813, 0.6695, 0.7225], ["Ti", 0.9816, 0.6964, 0.5046], ["O", 0.7252, 0.8912, 0.4279], ["O", 0.0335, 0.6828, 0.096], ["Ti", 0.3943, 0.5006, 0.5371], ["O", 0.2251, 0.3529, 0.0924], ["B", 0.261, 0.9773, 0.8642], ["O", 0.4782, 0.0582, 0.2619], ["O", 0.1022, 0.1661, 0.0913], ["B", 0.8597, 0.4977, 0.9157], ["O", 0.051, 0.9403, 0.1146], ["O", 0.8106, 0.607, 0.1571], ["Ti", 0.3418, 0.0291, 0.4154], ["O", 0.7078, 0.184, 0.9217], ["O", 0.6499, 0.0933, 0.5454], ["O", 0.6895, 0.3429, 0.5421], ["O", 0.125, 0.645, 0.4635], ["O", 0.2176, 0.0039, 0.5094], ["O", 0.987, 0.8538, 0.5354], ["B", 0.2946, 0.6446, 0.134], ["O", 0.7399, 0.7447, 0.6151], ["O", 0.4651, 0.1617, 0.9381], ["O", 0.7696, 0.2016, 0.7287], ["O", 0.3858, 0.0457, 0.0836], ["O", 0.3466, 0.5616, 0.0609], ["B", 0.4202, 0.7485, 0.4614], ["Ti", 0.7477, 0.0444, 0.4018], ["Ti", 0.685, 0.689, 0.1863], ["Ti", 0.6538, 0.2757, 0.0421], ["O", 0.8329, 0.4634, 0.3245], ["O", 0.9045, 0.5815, 0.8483], ["B", 0.8056, 0.5484, 0.4027], ["Ti", 0.4996, 0.8788, 0.7822], ["O", 0.8008, 0.0259, 0.8156], ["B", 0.5742, 0.1259, 0.2412], ["O", 0.297, 0.3859, 0.4936], ["B", 0.0468, 0.1933, 0.9927], ["O", 0.1495, 0.5198, 0.9212], ["O", 0.0813, 0.1334, 0.4511], ["O", 0.8347, 0.998, 0.2402], ["B", 0.2768, 0.2924, 0.4155], ["Ti", 0.2287, 0.7113, 0.369], ["O", 0.9419, 0.1406, 0.9963], ["B", 0.0803, 0.8523, 0.8195], ["O", 0.2746, 0.618, 0.245], ["O", 0.5249, 0.7673, 0.5014], ["O", 0.3505, 0.8242, 0.4103], ["O", 0.1264, 0.8, 0.301], ["O", 0.0007, 0.1625, 0.2748], ["O", 0.0931, 0.2664, 0.917], ["O", 0.578, 0.6226, 0.0909], ["Ti", 0.12, 0.8037, 0.1485], ["O", 0.2623, 0.7505, 0.0968], ["O", 0.5047, 0.2027, 0.7059], ["O", 0.7962, 0.7797, 0.846], ["Ti", 0.2063, 0.3755, 0.9469], ["Ti", 0.034, 0.6191, 0.9482], ["B", 0.6956, 0.4533, 0.8], ["O", 0.5339, 0.4553, 0.4899], ["O", 0.0504, 0.0306, 0.624], ["O", 0.9417, 0.6306, 0.6313], ["Ti", 0.6485, 0.239, 0.6484], ["O", 0.4039, 0.5399, 0.6872], ["O", 0.3305, 0.1889, 0.4246], ["O", 0.0077, 0.8598, 0.7318], ["Ti", 0.4889, 0.5322, 0.0059]]}, "run_times": ["r²SCAN and HSE06 on the channel's crystal in our DFT code (8 atoms): 8 s on 16 vCPUs (Intel Xeon).", "melt, quench and vibrations of the glass with PET-MAD, 6 runs (110 atoms): 1,914 to 2,860 s each on 4 vCPUs (AMD EPYC).", "r²SCAN relaxation of the glass in our DFT code, 6 runs (110 atoms): 242 to 987 s each on 16 vCPUs (AMD EPYC, Intel Xeon).", "levels of the glass in our DFT code, once with HSE06 and twice with dielectric-dependent PBE0, 6 runs (110 atoms): 272 to 730 s each on 16 vCPUs (AMD EPYC, Intel Xeon).", "melt and quench of the insulator on the channel with PET-MAD, 10 runs (290 atoms): 755 to 3,116 s each on 16 vCPUs (AMD EPYC, Intel Xeon).", "r²SCAN relaxation of the stack in our DFT code, 10 runs (386 atoms): 198 to 792 s each on 16 vCPUs (Intel Xeon)."]}